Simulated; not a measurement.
{"formula": "C15H12BF4N3O", "space_group": "P-1", "property": "spin–orbit splittings at the band edges", "method": {"name": "r²SCAN with spin–orbit coupling", "program": "dft", "known_error": "In our tests on 11 semiconductors with no atom heavier than tellurium, r²SCAN's split-off energies were typically 5% under the measured ones (in Carrier and Wei, arXiv:cond-mat/0403409), while its gaps are usually too narrow, and its spin splittings have had only one test against measurement (Sakano et al., arXiv:1205.3005)."}, "notes": ["The bands, and so the gap, were made self-consistent with spin–orbit coupling, with no atom moved.", "The crystal has an inversion, which with time reversal keeps every level twofold, so no band's spins are split.", "Coordinates of k are in the reciprocal axes of the conventional cell.", "The remaining notes are on the crystal's structure and ground state.", "In a crystal of molecules, the gap in r²SCAN+rVV10 was typically 35 to 45% narrower than by G₀W₀ in our tests."], "values": {"r²SCAN_gap_without_the_coupling_eV": 2.07, "r²SCAN_gap_with_the_coupling_eV": 2.07, "valence_top_at": "Γ", "conduction_bottom_at": "zone-boundary point k = (0.5, 0, 0.5)", "valence_spin_splitting_meV": 0, "valence_spin_splitting_coefficient_α_eV_Å": 0, "conduction_spin_splitting_meV": 0, "conduction_spin_splitting_coefficient_α_eV_Å": 0}, "structure": {"cell": {"a": 8.151, "b": 8.35, "c": 10.382, "alpha": 87.06, "beta": 70.27, "gamma": 80}, "sites": [["C", "2i", 0.0013, 0.2207, 0.1887], ["C", "2i", 0.0332, 0.6334, 0.6071], ["C", "2i", 0.0327, 0.2249, 0.3127], ["C", "2i", 0.0904, 0.6435, 0.8547], ["C", "2i", 0.1262, 0.4987, 0.6504], ["C", "2i", 0.1377, 0.0843, 0.356], ["C", "2i", 0.1539, 0.5028, 0.7754], ["C", "2i", 0.1769, 0.9308, 0.2908], ["C", "2i", 0.2669, 0.611, 0.1532], ["C", "2i", 0.28, 0.8024, 0.328], ["C", "2i", 0.3122, 0.4556, 0.098], ["C", "2i", 0.32, 0.6437, 0.2618], ["C", "2i", 0.3467, 0.8269, 0.437], ["C", "2i", 0.4087, 0.3322, 0.1509], ["C", "2i", 0.4589, 0.3682, 0.2588], ["H", "2i", 0.0105, 0.6312, 0.5104], ["H", "2i", 0.0503, 0.1144, 0.123], ["H", "2i", 0.1084, 0.6499, 0.9527], ["H", "2i", 0.1211, 0.9162, 0.2122], ["H", "2i", 0.1777, 0.3892, 0.5878], ["H", "2i", 0.193, 0.7075, 0.1118], ["H", "2i", 0.2231, 0.3958, 0.8099], ["H", "2i", 0.2732, 0.4281, 0.0129], ["H", "2i", 0.325, 0.9989, 0.5786], ["H", "2i", 0.4464, 0.2106, 0.1081], ["H", "2i", 0.4533, 0.5521, 0.3886], ["H", "2i", 0.4667, 0.7188, 0.6926], ["B", "2i", 0.276, 0.0599, 0.8583], ["O", "2i", 0.4452, 0.7243, 0.4806], ["N", "2i", 0.1931, 0.1059, 0.4587], ["N", "2i", 0.289, 0.9792, 0.4959], ["N", "2i", 0.414, 0.52, 0.3098], ["F", "2i", 0.1146, 0.1319, 0.8449], ["F", "2i", 0.2521, 0.9374, 0.9562], ["F", "2i", 0.357, 0.1773, 0.8939], ["F", "2i", 0.3888, 0.9905, 0.7298]], "relaxed_in": "r²SCAN+rVV10", "starting_structure": "a measured one from the Crystallography Open Database"}, "ground_state": {"method": "r²SCAN+rVV10", "program": "dft", "energy_above_hull_meV_per_atom": 229, "magnetic_order": "none"}, "notes_on_the_results": {"notes": ["Without the coupling, neither edge is a threefold level that lies clear of the other bands, so no split-off energy is given."]}, "run_times": {"this_property": ["r²SCAN single point, 2 runs (72 atoms): 14 s (18 k-points) and 48 s (72 k-points) on 16 vCPUs (Intel Xeon).", "r²SCAN single point with band energies, 2 runs (72 atoms, 18 k-points): 37 s (bands at 45 k-points) and 59 s (bands at 97 k-points) on 16 vCPUs (Intel Xeon).", "r²SCAN+SOC single point with band energies (72 atoms, 18 k-points, with a search for the band edges over many further k-points): 16 s on 16 vCPUs (AMD EPYC).", "Together these used 46 vCPU-minutes."]}}